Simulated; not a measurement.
{"formula": "HfSnF6", "space_group": "Fm-3m", "property": "infrared spectrum", "method": {"name": "r²SCAN, from the harmonic vibrations at Γ and the Born charges", "program": "dft", "known_error": "In our tests of r²SCAN on 200 measured infrared and Raman lines of 41 crystals, half of the frequencies were within 1.6% and nine in ten within 7%, soft ones worst, but no intensity was compared with a measurement."}, "notes": ["By symmetry, the optical modes are A1g + Eg + T2g, seen in Raman spectra alone; 3T1u, seen in infrared spectra alone; and T1g + T2u, seen in neither.", "Only a few kinds of bond are examined in naming a mode's motion, so it may also stretch others.", "The lines are at their harmonic, transverse frequencies, and a negative one is imaginary. Stability away from Γ wasn't calculated. Intensities are areas, averaged over directions and for a mole of the formula as it's written. A relative one has the largest as 100, and is null where symmetry forbids the line. Only the main shares of the kinetic energy are given.", "The values leave out spin–orbit coupling.", "The remaining notes are on the crystal's structure and ground state.", "The gap of a halide in r²SCAN is typically 25 to 35% too narrow, by our tests.", "With spin–orbit coupling a gap in r²SCAN is usually too narrow, so it needn't be nearer the real one than the gap without."], "caution": "Some of these results are doubtful; see the notes after them.", "structure": {"cell": {"a": 8.804}, "sites": [["Hf", "4a", 0, 0, 0], ["Sn", "4b", 0.5, 0.5, 0.5], ["F", "24e", 0.2277, 0, 0]], "relaxed_in": "r²SCAN", "starting_structure": "a calculated one, made by putting other elements into a structure from the Materials Project or the Crystallography Open Database and relaxing it with the learned potential PET-OMat"}, "values": {"infrared_active_lines": 3, "strongest_line_cm-1": 382, "its_intensity_km_per_mol": 3206, "total_intensity_km_per_mol": 4074, "highest_polar_longitudinal_frequency_cm-1": 553, "lines": [{"frequency_cm-1": -16, "symmetry": "T1g", "relative_intensity": null, "raman_active": false, "kinetic_energy": "F 100%", "motion": "turns HfF₆ groups"}, {"frequency_cm-1": 99, "symmetry": "T1u", "relative_intensity": 27, "raman_active": false, "kinetic_energy": "Sn 64%, F 31%"}, {"frequency_cm-1": 101, "symmetry": "T2u", "relative_intensity": null, "raman_active": false, "kinetic_energy": "F 100%", "motion": "bends HfF₆ groups"}, {"frequency_cm-1": 171, "symmetry": "T1u", "relative_intensity": 0, "raman_active": false, "kinetic_energy": "F 64%, Hf 31%", "motion": "bends HfF₆ groups"}, {"frequency_cm-1": 216, "symmetry": "T2g", "relative_intensity": null, "raman_active": true, "kinetic_energy": "F 100%", "motion": "bends HfF₆ groups"}, {"frequency_cm-1": 382, "symmetry": "T1u", "relative_intensity": 100, "raman_active": false, "kinetic_energy": "F 77%, Hf 22%", "motion": "stretches Hf–F antisymmetrically"}, {"frequency_cm-1": 473, "symmetry": "Eg", "relative_intensity": null, "raman_active": true, "kinetic_energy": "F 100%", "motion": "stretches Hf–F antisymmetrically"}, {"frequency_cm-1": 618, "symmetry": "A1g", "relative_intensity": null, "raman_active": true, "kinetic_energy": "F 100%", "motion": "stretches Hf–F symmetrically"}]}, "ground_state": {"method": "r²SCAN", "program": "dft", "energy_above_hull_meV_per_atom": 75, "magnetic_order": "none"}, "notes_on_the_results": {"notes": ["The Born charges, as means over directions and each element's atoms, are 5.13 for Hf, 3.37 for Sn and −1.42 for F. A line's dipole needn't follow from the mean Born charges, since their principal values run from −3.22 to −0.51 for F. A flat surface's strongest phonon polariton, at which the permittivity is −1, lies at 504 cm⁻¹.", "The lowest vibration at Γ, at 16i cm⁻¹, is too near zero to tell whether the crystal would distort.", "The remaining notes are on the crystal's structure and ground state.", "The crystal lies 75 meV per atom above another structure of this formula, one built by analogy with a form of ZrSnF₆, in space group P2/c."]}, "run_times": {"this_property": ["r²SCAN DFPT Γ-point phonons, permittivity and Born charges with their ground state (8 atoms, 4×4×4 k-mesh, further k-points of its own for the field's response): 31 s on 4 vCPUs (AMD EPYC)."]}}